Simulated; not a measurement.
{"formula": "Cs2Sc2NpTe6", "space_group": "C2/m", "property": "band gap", "method": {"name": "HSE06, without phonons or spin–orbit coupling", "program": "dft", "known_error": "We have no test on such magnets, and in our tests on four magnetic dioxides of actinides HSE06 missed the measured gap by 0.3 eV on average."}, "notes": ["Whether the gap is direct is judged in the zone of the magnetic cell, which is twice as large as the crystal's primitive cell and folds its bands.", "Spin–orbit coupling, which is left out, splits a partly filled f shell, and may change this gap markedly.", "The remaining notes are on the crystal's structure and ground state.", "A partly filled 5f shell has several states in r²SCAN, and a calculation can end in one that is up to 0.1 eV per atom above the lowest, with another gap and another ranking of the magnetic orders.", "The ground state's moments on neptunium are the spins alone, without the orbital moments that spin–orbit coupling brings. The real moments on neptunium, and their order, may be quite different, or they may vanish.", "r²SCAN+rVV10 can choose the wrong magnetic order, or give one to a crystal that really has none."], "caution": "The crystal's structure or ground state is in some doubt; see the notes after the results.", "values": {"band_gap_eV": 1.41, "gap_type": "indirect", "least_direct_gap_eV": 1.58, "band_gap_with_spin_orbit_eV": null}, "structure": {"cell": {"a": 7.393, "b": 12.86, "c": 9.371, "beta": 104.96}, "sites": [["Cs", "4g", 0, 0.1638, 0], ["Sc", "4h", 0, 0.3324, 0.5], ["Np", "2c", 0, 0, 0.5], ["Te", "4i", 0.2857, 0, 0.3153], ["Te", "8j", 0.2334, 0.1703, 0.6849]], "relaxed_in": "r²SCAN+rVV10", "starting_structure": "a calculated one from the Alexandria database"}, "ground_state": {"method": "r²SCAN+rVV10", "program": "dft", "energy_above_hull_meV_per_atom": 26, "band_gap_eV": 0.9, "band_gap_with_spin_orbit_eV": 0.73, "magnetic_order": "antiferromagnetic"}, "notes_on_the_results": {"notes": ["HSE06 with spin–orbit coupling isn't set up here for magnets. The change that the coupling makes in r²SCAN+rVV10 would leave a gap of 1.24 eV, but what it does to this partly filled shell there needn't hold in HSE06.", "The remaining notes are on the crystal's structure and ground state.", "The ground state's band edges weren't searched for again with spin–orbit coupling, so its gap with that may be too wide."]}, "run_times": {"this_property": ["HSE06 single point with band energies, 2 runs (22 atoms, 8 k-points, bands at 5 k-points, spin-polarised): 39 to 60 min each on 32 vCPUs (Intel Xeon).", "PBEsol+U single point, 2 runs (22 atoms, 4 k-points, spin-polarised): 22 s to 9.2 min each on 4 vCPUs (Intel Xeon).", "PBEsol+U search for the lowest filling of the orbitals (22 atoms, 4 k-points, spin-polarised, light settings): 12 min on 4 vCPUs (Intel Xeon).", "Together these used 54 vCPU-hours."]}}